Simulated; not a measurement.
{"formula": "CaAgVO4", "space_group": "Pnma", "property": "Seebeck coefficient against doping and temperature", "of": {"carriers": "electrons"}, "method": {"name": "Boltzmann equation at a constant relaxation time, on HSE06's bands with spin–orbit coupling, as our own script fitted them to its levels and r²SCAN's", "program": "The DFT code and BoltzTraP2 26.3.1", "known_error": "In our only tests with gaps over 1 eV in r²SCAN, on three oxides and TiCoSb, whose gaps reach 2.2 eV, it fell short of all 14 measured coefficients, typically by a third. Our checks add no k-points between the lines that a note describes, so a value can occasionally be off by several times what they show, above all where many bands cross near an edge, as in a supercell."}, "notes": ["Each mass is that of one parabolic band with as many electrons and the same conductivity or Seebeck coefficient.", "The values without an axis are for grains of all orientations side by side.", "While one sign of carrier conducts, the coefficient depends on how the relaxation time changes with energy, and not on its length. The second set of values has scattering in proportion to the density of states, which in doped crystals missed measurements by more, nearly always falling short, and sometimes had the wrong sign.", "The highest power factor is sought among the dopings of 10¹⁷ to 10²¹ per cm³ that give the coefficient the carriers' own sign, and leave the Fermi level within 0.5 eV of the gap.", "Doping only moves the Fermi level in the static crystal's bands, which is crude at 10²¹ per cm³. Phonon drag and polarons are left out, and whether the crystal can be so doped or so heated isn't calculated.", "The remaining notes are on the crystal's structure and ground state.", "r²SCAN puts Cu's and Ag's filled d levels too high, so such a compound's gap is typically 0.8 to 1.5 eV too narrow, and can close."], "structure": {"cell": {"a": 7.035, "b": 5.896, "c": 9.346}, "sites": [["Ag", "4c", 0.2166, 0.25, 0.062], ["Ca", "4c", 0.4988, 0.25, 0.7651], ["V", "4c", 0.2417, 0.25, 0.3967], ["O", "4c", 0.0316, 0.25, 0.4844], ["O", "4c", 0.4191, 0.25, 0.5207], ["O", "8d", 0.2434, 0.509, 0.79]], "relaxed_in": "r²SCAN", "starting_structure": "a calculated one from the Materials Cloud three-dimensional crystals database, as copied in the data set Massive Atomic Diversity"}, "values": {"net_doping_per_cm3": [1e+18, 1e+19, 1e+20, 1e+21], "seebeck_coefficient_microvolt_per_K": {"300 K": [-585, -388, -198, -56], "600 K": [-675, -477, -281, -110], "900 K": [-729, -531, -334, -150]}, "seebeck_coefficient_with_scattering_by_density_of_states_microvolt_per_K": {"300 K": [-533, -336, -150, -8], "600 K": [-616, -418, -222, -47], "900 K": [-668, -469, -272, -87]}, "seebeck_coefficient_by_axis_microvolt_per_K": {"a": {"300 K": [-592, -395, -206, -71], "600 K": [-692, -494, -300, -131], "900 K": [-747, -549, -352, -167]}, "b": {"300 K": [-585, -387, -197, -43], "600 K": [-662, -464, -267, -84], "900 K": [-707, -508, -311, -121]}, "c": {"300 K": [-569, -372, -180, -31], "600 K": [-652, -454, -259, -95], "900 K": [-717, -519, -323, -152]}}, "conductivity_over_relaxation_time_1e18_per_ohm_m_s": {"300 K": [0.021, 0.21, 2.0, 14], "600 K": [0.016, 0.16, 1.6, 12], "900 K": [0.012, 0.12, 1.2, 9.6]}, "conductivity_over_relaxation_time_by_axis_1e18_per_ohm_m_s": {"a": {"300 K": [0.027, 0.26, 2.6, 22], "600 K": [0.023, 0.23, 2.2, 19], "900 K": [0.019, 0.19, 1.8, 16]}, "b": {"300 K": [0.024, 0.24, 2.4, 16], "600 K": [0.018, 0.18, 1.8, 12], "900 K": [0.013, 0.13, 1.2, 9.0]}, "c": {"300 K": [0.011, 0.11, 1.0, 5.2], "600 K": [0.0072, 0.072, 0.68, 4.3], "900 K": [0.005, 0.05, 0.48, 3.6]}}, "fermi_level_above_the_conduction_band_bottom_eV": {"300 K": [-0.11, -0.05, 0.02, 0.15], "600 K": [-0.29, -0.17, -0.04, 0.12], "900 K": [-0.49, -0.31, -0.13, 0.08]}, "conductivity_mass_in_electron_masses": {"300 K": [1.4, 1.4, 1.4, 2.0], "600 K": [1.7, 1.8, 1.8, 2.4], "900 K": [2.3, 2.3, 2.4, 2.9]}, "seebeck_mass_in_electron_masses": {"300 K": [2.0, 2.0, 2.0, 1.9], "600 K": [2.0, 2.0, 2.0, 2.0], "900 K": [2.1, 2.1, 2.1, 2.0]}, "highest_power_factor_over_relaxation_time_1e10_W_per_m_K2_s": {"300 K": 8.3, "600 K": 17, "900 K": 22}, "doping_at_that_power_factor_per_cm3": {"300 K": 2e+20, "600 K": 4e+20, "900 K": 7e+20}, "seebeck_coefficient_at_that_power_factor_microvolt_per_K": {"300 K": -150, "600 K": -167, "900 K": -179}, "gap_of_these_bands_eV": 3.71}, "ground_state": {"method": "r²SCAN", "program": "dft", "energy_above_hull_meV_per_atom": 0, "magnetic_order": "none"}, "notes_on_the_results": {"notes": ["The bands are r²SCAN's, corrected by a fit to HSE06's own levels at 48 k-points. Near the edges the fit misses a point that is left out of it by about 7 meV, on average.", "The bands have a gap of 3.71 eV, against a gap of 2.49 eV in r²SCAN with spin–orbit coupling.", "Within 0.3 eV of their bottom, the conduction bands have minima at a point near k = (0, 0, 0.33) (2 valleys), at the zone-boundary point k = (0, 0, 0.5) (one valley, 0.03 eV higher) and at Γ (one valley, 0.24 eV higher). Here k is in the reciprocal axes of the conventional cell. Valleys with a barrier of under 15 meV between them count as one. Where two bands cross, the interpolation can make the crossing look like a valley.", "The sums count the calculated bands' states within 1.2 eV of the band edges, with BoltzTraP2's limit on the Fermi function's argument (fd._FD_XMAX) set to 60. For the second set, our script finds the mean squared velocity at each energy in bins of 0.005 meV, on up to eight randomly shifted k-meshes.", "BoltzTraP2 interpolated the bands from 566 k-points that symmetry leaves distinct, and misses further points near the edges by about 1 meV. The crystal's lattice planes lie up to 9.3 Å apart, so each k-point near a band edge was put on a line of 12 across the zone, at right angles to those planes. As a check, the sums were repeated with lines of half as many, and with a Fourier series that is smoother from one line to the next, each time with other random shifts. That changes the given tables of Seebeck coefficients and conductivities by 5% or less, with a coefficient's size taken as at least 86 μV/K and at most 500."]}, "run_times": {"this_property": ["r²SCAN+SOC single point with band energies, 10 runs (28 atoms, 24 k-points): from 15 s (bands at 4 k-points) to 93 s (bands at 52 k-points) on 16 vCPUs (AMD EPYC), summing to 8.7 min.", "Gaussian-process model of a hybrid's correction to the bands, 4 runs: 2 to 3 s each on 4 vCPUs (AMD EPYC), summing to 10 s.", "HSE06+SOC single point with band energies, 7 runs (28 atoms, 12 k-points, bands at 6 k-points, light settings): 70 to 99 s each on 32 vCPUs (AMD EPYC), summing to 11 min.", "r²SCAN+SOC single point with band energies, 6 runs (28 atoms, 24 k-points): from 73 s (bands at 53 k-points) to 98 s (bands at 54 k-points) on 16 vCPUs (Intel Xeon), summing to 8.6 min.", "BoltzTraP2, band interpolation and Boltzmann transport, 3 runs (28 atoms, 19 bands): from 27 s to 39 s (both of those: 566 irreducible k-points) on 4 vCPUs (AMD EPYC), summing to 98 s.", "BoltzTraP2, band interpolation and search for valleys (28 atoms, 19 bands, 251 irreducible k-points): 7 s on 4 vCPUs (AMD EPYC).", "Together these used 10 vCPU-hours."]}}